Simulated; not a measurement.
{"formula": "Sr2Bi", "space_group": "I4/mmm", "property": "Seebeck coefficient against doping and temperature", "of": {"carriers": "holes"}, "method": {"name": "Boltzmann equation at a constant relaxation time, on r²SCAN's bands with spin–orbit coupling and without rVV10", "program": "The DFT code and BoltzTraP2 26.3.1", "known_error": "In our tests on six undoped semimetals at 300 K, it had the wrong sign in four, and missed the measured coefficients by 9 to 177 μV/K. In later tests with the DFT code on ScAs and WSi₂, whose bands overlap by over 1 eV, it had the right signs, and missed their small coefficients by up to 7 μV/K. In our tests on 18 doped crystals with gaps under 1 eV in r²SCAN, it missed 76 measured coefficients by 24 μV/K in the median, and nine in ten by under 100."}, "notes": ["BoltzTraP2 interpolated the bands from 309 k-points that symmetry leaves distinct, and misses further points near the edges by about 2 meV.", "Each mass is that of one parabolic band with as many holes and the same conductivity or Seebeck coefficient. Those are of the holes alone, and count the undoped crystal's own among them.", "The values without an axis are for grains of all orientations side by side.", "While one sign of carrier conducts, the coefficient depends on how the relaxation time changes with energy, and not on its length. The second set of values has scattering in proportion to the density of states, which in doped crystals missed measurements by more, nearly always falling short, and sometimes had the wrong sign. Among undoped semimetals it had the measured sign in CoSi, NbP, NbAs, TaAs and ScAs, but on r²SCAN's bands not in Fe₂VAl.", "Doping only moves the Fermi level in the static crystal's bands, which is crude at 10²¹ per cm³. Phonon drag and polarons are left out, and whether the crystal can be so doped or so heated isn't calculated."], "caution": "Some of these results are doubtful; see the notes after them.", "structure": {"cell": {"a": 5.083, "c": 17.989}, "sites": [["Sr", "4c", 0, 0.5, 0], ["Sr", "4e", 0, 0, 0.1771], ["Bi", "4e", 0, 0, 0.3646]], "relaxed_in": "r²SCAN+rVV10", "starting_structure": "a calculated one from the Materials Project"}, "values": {"net_doping_per_cm3": [1e+18, 1e+19, 1e+20, 1e+21], "seebeck_coefficient_microvolt_per_K": {"300 K": [10, 11, 25, 9], "600 K": [2, 3, 9, 21], "900 K": [-12, -12, -7, 18]}, "seebeck_coefficient_with_scattering_by_density_of_states_microvolt_per_K": {"300 K": [-2, 0, 12, 8], "600 K": [-44, -43, -33, 12], "900 K": [-55, -55, -50, -7]}, "seebeck_coefficient_by_axis_microvolt_per_K": {"a": {"300 K": [7, 9, 24, 10], "600 K": [-1, 0, 7, 21], "900 K": [-14, -13, -8, 18]}, "c": {"300 K": [42, 42, 41, 4], "600 K": [60, 59, 56, 15], "900 K": [19, 19, 23, 16]}}, "conductivity_over_relaxation_time_1e18_per_ohm_m_s": {"300 K": [17, 17, 17, 29], "600 K": [21, 21, 22, 27], "900 K": [25, 25, 25, 27]}, "conductivity_over_relaxation_time_by_axis_1e18_per_ohm_m_s": {"a": {"300 K": [23, 23, 24, 41], "600 K": [30, 30, 31, 39], "900 K": [35, 35, 35, 38]}, "c": {"300 K": [3.2, 3.2, 3.5, 5.2], "600 K": [3.2, 3.2, 3.4, 4.8], "900 K": [3.4, 3.4, 3.5, 4.4]}}, "undoped_seebeck_coefficient_microvolt_per_K": {"300 K": 10, "600 K": 2, "900 K": -12}, "undoped_seebeck_coefficient_with_scattering_by_density_of_states_microvolt_per_K": {"300 K": -2, "600 K": -44, "900 K": -55}, "undoped_seebeck_coefficient_by_axis_microvolt_per_K": {"a": {"300 K": 7, "600 K": -1, "900 K": -14}, "c": {"300 K": 42, "600 K": 60, "900 K": 19}}, "undoped_conductivity_over_relaxation_time_1e18_per_ohm_m_s": {"300 K": 17, "600 K": 21, "900 K": 25}, "undoped_conductivity_over_relaxation_time_by_axis_1e18_per_ohm_m_s": {"a": {"300 K": 23, "600 K": 30, "900 K": 35}, "c": {"300 K": 3.2, "600 K": 3.2, "900 K": 3.4}}, "undoped_carriers_of_each_sign_per_cm3": {"300 K": 1.4e+20, "600 K": 2.7e+20, "900 K": 3.9e+20}, "fermi_level_below_the_valence_band_top_eV": {"300 K": [0.04, 0.04, 0.06, 0.17], "600 K": [0.04, 0.04, 0.05, 0.17], "900 K": [0.03, 0.03, 0.05, 0.17]}, "conductivity_mass_in_electron_masses": {"300 K": [0.45, 0.45, 0.47, 0.97], "600 K": [0.69, 0.69, 0.71, 1.1], "900 K": [0.94, 0.94, 0.96, 1.3]}, "seebeck_mass_in_electron_masses": {"300 K": [1.5, 1.5, 1.5, 0.38], "600 K": [1.2, 1.2, 1.2, 0.69], "900 K": [1.0, 1.0, 1.0, 0.76]}, "highest_power_factor_over_relaxation_time_1e10_W_per_m_K2_s": {"300 K": 3.5, "600 K": 1.7, "900 K": 0.83}, "doping_at_that_power_factor_per_cm3": {"300 K": 4e+20, "600 K": 6e+20, "900 K": 1e+21}, "seebeck_coefficient_at_that_power_factor_microvolt_per_K": {"300 K": 40, "600 K": 26, "900 K": 18}, "overlap_of_these_bands_eV": 0.09}, "ground_state": {"method": "r²SCAN+rVV10", "program": "dft", "energy_above_hull_meV_per_atom": 25, "magnetic_order": "none"}, "notes_on_the_results": {"notes": ["The undoped crystal's own electrons and holes change the coefficient by 10 μV/K or more up to 10²⁰ per cm³ at 300 K, up to 10²¹ at 600 K and up to 10²¹ at 900 K, and the second set's often at heavier doping and lower temperature too. Those values, of which some even have their sign reversed, hang on the overlap, and on giving electrons and holes the same relaxation time. r²SCAN can close a real gap. HSE06 gives these bands no gap.", "The bands have an overlap of 0.09 eV, against an overlap of 0.10 eV without spin–orbit coupling. A narrow gap or an overlap can change much with the method, and these results with it.", "Within 0.3 eV of their top, the valence bands have maxima at a point near k = (0.39, 0.38, 0.96) (4 valleys). Here k is in the reciprocal axes of the conventional cell. Valleys with a barrier of under 15 meV between them count as one.", "If the real crystal has a gap, even HSE06 may leave it too narrow or closed, since the structure was relaxed without one, which can move the bonds that set it.", "The undoped values hang on the overlap, and the coefficient above all on the assumption that electrons and holes have the same relaxation time. At 300 and 600 K the two sets disagree even in its sign, so the bands alone don't settle it.", "The highest power factor is sought among the dopings of 10¹⁷ to 10²¹ per cm³ that give the coefficient the carriers' own sign, and leave the Fermi level within 0.5 eV of the overlap. At 900 K it is still rising at one of those limits. At 300, 600 and 900 K its coefficient is under 100 μV/K in size, so the carriers' own conduction of heat would leave a poor thermoelectric."]}, "run_times": {"this_property": ["r²SCAN single point, 2 runs (6 atoms): 5 s (75 k-points) and 11 s (392 k-points) on 4 vCPUs (AMD EPYC).", "r²SCAN single point with band energies, 3 runs (6 atoms, 243 k-points): from 14 s (bands at 45 k-points) to 17 s (bands at 111 k-points) on 4 vCPUs (AMD EPYC), summing to 45 s.", "r²SCAN single point with band energies (6 atoms, 243 k-points, bands at 280 k-points): 11 s on 16 vCPUs (AMD EPYC).", "r²SCAN+SOC single point with band energies, 4 runs (6 atoms, 243 k-points): from 12 s (bands at 30 k-points) to 30 s (bands at 125 k-points) on 16 vCPUs (AMD EPYC), summing to 88 s.", "BoltzTraP2, band interpolation and Boltzmann transport (6 atoms, 6 bands, 309 irreducible k-points): 7 s on 4 vCPUs (AMD EPYC).", "BoltzTraP2, band interpolation and search for valleys (6 atoms, 6 bands, 309 irreducible k-points): 6 s on 4 vCPUs (AMD EPYC).", "Together these used 31 vCPU-minutes."]}}